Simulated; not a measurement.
{"formula": "TiV2Sb", "space_group": "Ama2", "property": "orbital make-up of the electronic states", "method": {"name": "r²SCAN, with Löwdin's projections of the states", "program": "our DFT code", "known_error": "In our tests on 61 crystals, our DFT code and VASP agreed within 0.05 eV on a centre and 1 point on a share nine times in ten, but another choice of orbitals often changes a share by 10 to 60% of itself, and typically moves a centre by 0.1 eV, or by 0.3 for an early metal's d and 0.7 for a metal's p."}, "notes": ["Our DFT code projects the states on free atoms' orbitals, made orthogonal by Löwdin's method, and our own script averages over energy, so counts and shares are approximate.", "A shell's centre is the mean energy of the middle 80% of its filled states, over all its element's atoms, and its marks are the means around their 10% and 90% points. Its count includes its share of the bonds, so a formally empty shell has one too.", "Energies are from the Fermi level, and states are counted down to −17 eV. A shell may have gaps between its marks, so its centre is a mean and needn't be a level. Weight in a distant band can pull a mark far out, and the centre too.", "Densities of states are of both spins, and are converged to about 5%, except beside narrow peaks and in dips. Those at the Fermi level are averaged over about 0.1 eV, so beside a steep edge they take in its tail.", "The rest of the states lies in shells that aren't named, such as most elements' outer s, or in no orbital, as between the atoms. Most metals' empty p shells aren't projected on, so their neighbours' counts and shares take in part of that weight.", "These states are calculated without spin–orbit coupling, which would split Sb 5p.", "The remaining notes are on the crystal's structure and ground state.", "r²SCAN can give a metal moments that are too large, or that the real one lacks, and can choose the wrong order."], "values": {"filled_shells": {"Ti 3d": {"electrons_per_atom": 3.1, "centre_eV": -1.51, "lower_mark_eV": -4.4, "upper_mark_eV": -0.3}, "V 3d": {"electrons_per_atom": 4.1, "centre_eV": -1.36, "lower_mark_eV": -3.7, "upper_mark_eV": -0.3}, "Sb 5s": {"electrons_per_atom": 1.5, "centre_eV": -10.78, "lower_mark_eV": -11.4, "upper_mark_eV": -8.9}, "Sb 5p": {"electrons_per_atom": 3.7, "centre_eV": -4.32, "lower_mark_eV": -5.8, "upper_mark_eV": -2.4}}, "states_at_the_fermi_level_per_eV_per_atom": 1.06, "mean_states_per_eV_per_atom_in_ranges_from_the_fermi_level": {"−1.5 to 0 eV": 1.23, "−0.3 to 0 eV": 1.25, "0 to 0.3 eV": 0.88, "0 to 1.5 eV": 0.74}, "shares_at_the_fermi_level_percent": {"V 3d": 61, "Ti 3d": 29, "Sb 5p": 2, "the rest": 8}, "states_at_the_fermi_level_per_eV_per_atom_of_its_element": {"Ti 3d": 1.23, "V 3d": 1.3, "Sb 5s": 0.01, "Sb 5p": 0.096}}, "structure": {"cell": {"a": 5.025, "b": 7.093, "c": 7.12}, "sites": [["Ti", "4b", 0.25, 0.1275, 0], ["V", "4a", 0, 0, 0.3767], ["V", "4b", 0.25, 0.3766, 0.2524], ["Sb", "4b", 0.25, 0.2476, 0.6257]], "relaxed_in": "r²SCAN", "starting_structure": "a calculated one from the Open Quantum Materials Database"}, "ground_state": {"method": "r²SCAN", "program": "our DFT code", "energy_above_hull_meV_per_atom": 43, "magnetic_order": "antiferromagnetic"}, "notes_on_the_results": {"notes": ["Within 1.5 eV of the Fermi level the density of states, per eV and atom and averaged over about 0.1 eV, is highest (1.48) at −1.25 eV. It stays above half of that from −2.08 to +0.23 eV, which reaches beyond those 1.5 eV. Within 1.5 eV of the Fermi level it is lowest (0.45) at +0.40 eV."]}, "run_times": {"this_property": ["Our DFT code, r²SCAN single point with density of states (16 atoms, 175 k-points, 1,170-point k-mesh for the density of states, spin-polarised): 72 s on 16 vCPUs (AMD EPYC)."]}}